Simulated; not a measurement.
{"formula": "Pt5GaAl2", "space_group": "Pbam", "property": "relaxed structure and formation energy", "method": {"name": "r²SCAN", "program": "our DFT code", "known_error": "On alloys and other crystals with few anions or none in our tests, it missed measured formation enthalpies by 0.05 eV per atom and volumes by 1.5% on average. Its competing phases and elements may have used any of our builds. Put on one zero, their energies agreed within 0.13 meV per atom in nine of ten, but about one magnetic run in fifty ended in another state."}, "notes": ["A learned potential took the relaxation's first steps, and DFT finished it. No distortion of lower symmetry was looked for, except any that an order of spins or orbitals brings, so the crystal may be unstable against one.", "The values with spin–orbit coupling rest on a further run, with no atom moved. All the others leave it out. In our tests on six compounds, our DFT code and VASP differed by 0.01 eV per atom on average in the coupling's effect on the formation energy.", "The hull is built from a list of measured and predicted phases of these elements, in the same method. Most of those were relaxed by a learned potential and then loosely by DFT, which in a few left the potential's cell as it was.", "In our tests the cohesive energies of 22 transition metals missed by 0.4 eV per atom on average, and a compound carries its elements' errors in proportion.", "The states at the Fermi level are averaged over about 0.1 eV.", "A label such as Pt1 counts that element's sites, in the structure's order.", "The formation energy is relative to fcc Pt, α-Ga and fcc Al.", "Our list of phases has no other structure of this formula, so none was compared."], "values": {"formation_energy_eV_per_atom": -0.835, "energy_above_hull_meV_per_atom": 21, "cohesive_energy_eV_per_atom": 5.64, "band_gap_eV": 0.0, "states_at_fermi_level_per_eV_per_atom": 0.32, "unenhanced_sommerfeld_coefficient_mJ_per_K2_per_mol_of_atoms": 0.75, "density_g_per_cm3": 15.6, "volume_Å3_per_atom": 14.63, "magnetic_order": "none", "formation_energy_with_spin_orbit_eV_per_atom": -0.798, "band_gap_with_spin_orbit_eV": 0.0, "states_at_fermi_level_with_spin_orbit_per_eV_per_atom": 0.33, "dimensions_of_bonding": 3, "is_polar": false, "nearest_neighbours_Å": {"Pt–Ga": 2.55, "Pt–Al": 2.6}, "neighbours": {"Pt1": "4 Al at 2.69 Å, 2 Ga at 2.74 Å and 6 Pt (4 at 2.79 and 2 at 2.91 Å) [cuboctahedron]", "Pt2": "1 Ga at 2.55 Å, 4 Al (2 at 2.61 and 2 at 2.76 Å) and 7 Pt at 2.76 to 2.91 Å [cuboctahedron]", "Pt3": "2 Ga at 2.57 Å, 4 Al at 2.60 to 2.93 Å and 6 Pt (2 at 2.79, 2 at 2.84 and 2 at 2.89 Å)", "Ga": "8 Pt (2 at 2.55, 4 at 2.57 and 2 at 2.74 Å) and 4 Al at 3.05 Å [distorted cuboctahedron]", "Al": "10 Pt at 2.60 to 2.93 Å and 2 Ga at 3.05 Å [cuboctahedron]"}, "shortest_distances_of_other_pairs_Å": {"Al–Al": 3.61, "Ga–Ga": 3.96}, "lowest_mixture_of_other_formulas": [{"formula": "Pt2Al", "space_group": "Pmma", "share_of_atoms": 0.75, "formation_energy_eV_per_atom": -0.906, "structure_is_from": "the Materials Project"}, {"formula": "PtGa", "space_group": "P6_3/mmc", "share_of_atoms": 0.25, "formation_energy_eV_per_atom": -0.708, "structure_is_from": "Alexandria"}], "energy_above_that_mixture_meV_per_atom": 21}, "structure": {"cell": {"a": 5.476, "b": 10.804, "c": 3.956}, "sites": [["Pt", "2a", 0, 0, 0], ["Pt", "4g", 0.0668, 0.2668, 0], ["Pt", "4h", 0.2112, 0.6083, 0.5], ["Ga", "2c", 0, 0.5, 0], ["Al", "4h", 0.1807, 0.8591, 0.5]], "relaxed_in": "r²SCAN", "before_relaxation": {"source": "a calculated one from the Alexandria database", "space_group": "Pbam", "cell": {"a": 5.517, "b": 10.934, "c": 3.977}, "sites": [["Pt", "2a", 0, 0, 0], ["Pt", "4g", 0.0699, 0.266, 0], ["Pt", "4h", 0.2096, 0.6093, 0.5], ["Ga", "2c", 0, 0.5, 0], ["Al", "4h", 0.1799, 0.8592, 0.5]]}}, "notes_on_the_results": {"notes": ["The relaxed crystal is itself among the listed phases, one from Alexandria.", "No lower state came from starting with parallel spins."]}, "run_times": {"relaxation_and_ground_state": ["The learned potential PET-MAD, first guess at the structure, which DFT may not use (16 atoms): 21 s on 4 vCPUs (AMD EPYC).", "Our DFT code, r²SCAN single point, 2 runs (16 atoms): 8 s (140 k-points, light settings) and 11 s (48 k-points, spin-polarised) on 4 vCPUs (AMD EPYC).", "Our DFT code, r²SCAN single point, 3 runs (16 atoms): from 9 s (140 k-points, spin-polarised, light settings) to 13 s (378 k-points) on 16 vCPUs, summing to 34 s.", "Our DFT code, r²SCAN relaxation (16 atoms, 180 k-points, 6 steps): 17 s on 16 vCPUs (AMD EPYC).", "Our DFT code, r²SCAN single point with band energies (16 atoms, 192 k-points, bands at 183 k-points): 20 s on 16 vCPUs (AMD EPYC).", "Our DFT code, r²SCAN single point with density of states (16 atoms, 108 k-points, 864-point k-mesh for the density of states): 16 s on 16 vCPUs (AMD EPYC).", "Our DFT code, r²SCAN+SOC single point with density of states (16 atoms, 108 k-points, 864-point k-mesh for the density of states): 52 s on 16 vCPUs (AMD EPYC).", "Together these used 40 vCPU-minutes."]}}